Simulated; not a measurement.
{"formula": "Y3MgRu2", "space_group": "P4/mmm", "property": "Mössbauer parameters", "of": {"nucleus": "99Ru"}, "method": {"name": "r²SCAN", "program": "dft", "known_error": "In our tests its isomer shifts missed 11 measured ones by 0.06 mm/s on average, of a range of 1.9."}, "notes": ["The parameters are for atoms at rest. Velocities are for the γ ray of 89.4 keV. The coupling is eQVzz, for the excited level's tabulated quadrupole moment Q of +231 mb (Stone, IAEA, INDC(NDS)-0833, 2021).", "The isomer shift is against Ru metal, from the density at the nucleus by a straight line that is fitted to the measured shifts of 11 sites. Four of those are complex ions, which we calculated in salts of our own choice. We haven't compared this nucleus's calculated couplings with measured ones."], "structure": {"cell": {"a": 3.426, "c": 11.543}, "sites": [["Y", "1a", 0, 0, 0], ["Y", "2g", 0, 0, 0.2882], ["Mg", "1d", 0.5, 0.5, 0.5], ["Ru", "2h", 0.5, 0.5, 0.1527]], "relaxed_in": "r²SCAN", "starting_structure": "a calculated one, made by putting other elements into a structure from the Materials Project or the Crystallography Open Database and relaxing it with the learned potential PET-OMat"}, "values": {"sites": {"Ru": {"isomer_shift_mm_per_s": -0.11, "quadrupole_coupling_mm_per_s": 0.16, "Vzz_1e21_V_per_m2": 2.11, "asymmetry": 0, "Vzz_axis": "along c"}}}, "ground_state": {"method": "r²SCAN", "program": "dft", "energy_above_hull_meV_per_atom": 0, "magnetic_order": "none"}, "notes_on_the_results": {"notes": ["By Löwdin's projections, Ru's d orbitals hold 7.55 electrons, and dxy + dx²−y² − (dxz + dyz)/2 − dz² is −0.06, with z along the axis of Vzz. These counts move charge from anions to cations, so they compare only between sites with like neighbours, and to about 0.03 electron. A positive imbalance makes Vzz more positive, but uneven p orbitals, which aren't counted, often outweigh it."]}, "run_times": {"this_property": ["r²SCAN single point with electric field gradients (6 atoms, 2,890 k-points): 11 s on 16 vCPUs (AMD EPYC).", "r²SCAN single point with electric field gradients (6 atoms, 1,352 k-points): 20 s on 4 vCPUs (AMD EPYC).", "r²SCAN single point (6 atoms, 600 k-points): 12 s on 4 vCPUs (AMD EPYC).", "Together these used 5.1 vCPU-minutes."]}}